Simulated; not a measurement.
{"formula": "In3Sb", "space_group": "Pmmm", "property": "orbital make-up of the electronic states", "method": {"name": "r²SCAN+rVV10, with Löwdin's projections of the states", "program": "our DFT code", "known_error": "In our tests on 61 crystals, our DFT code and VASP agreed within 0.05 eV on a centre and 1 point on a share nine times in ten, but another choice of orbitals often changes a share by 10 to 60% of itself, and typically moves a centre by 0.1 eV, or by 0.3 for an early metal's d and 0.7 for a metal's p."}, "notes": ["Our DFT code projects the states on free atoms' orbitals, made orthogonal by Löwdin's method, and our own script averages over energy, so counts and shares are approximate.", "A shell's centre is the mean energy of the middle 80% of its filled states, over all its element's atoms, and its marks are the means around their 10% and 90% points. Its count includes its share of the bonds, so a formally empty shell has one too.", "Energies are from the Fermi level, and states are counted down to −17 eV. A shell may have gaps between its marks, so its centre is a mean and needn't be a level. Weight in a distant band can pull a mark far out, and the centre too.", "Densities of states are of both spins, and are converged to about 5%, except beside narrow peaks and in dips. Those at the Fermi level are averaged over about 0.1 eV, so beside a steep edge they take in its tail.", "The rest of the states lies in shells that aren't named, such as most elements' outer s, or in no orbital, as between the atoms.", "These states are calculated without spin–orbit coupling, which would split In 5p and Sb 5p."], "caution": "The crystal's structure or ground state is in some doubt; see the notes after the results.", "values": {"filled_shells": {"In 5s": {"electrons_per_atom": 1.4, "centre_eV": -4.42, "lower_mark_eV": -8.1, "upper_mark_eV": -1.0}, "In 5p": {"electrons_per_atom": 1.6, "centre_eV": -3.91, "lower_mark_eV": null, "upper_mark_eV": -0.7}, "Sb 5s": {"electrons_per_atom": 1.7, "centre_eV": -8.76, "lower_mark_eV": -11.2, "upper_mark_eV": -3.3}, "Sb 5p": {"electrons_per_atom": 3.2, "centre_eV": -2.91, "lower_mark_eV": -6.8, "upper_mark_eV": -0.6}}, "states_at_the_fermi_level_per_eV_per_atom": 0.38, "mean_states_per_eV_per_atom_in_ranges_from_the_fermi_level": {"−1.5 to 0 eV": 0.47, "−0.3 to 0 eV": 0.41, "0 to 0.3 eV": 0.4, "0 to 1.5 eV": 0.49}, "shares_at_the_fermi_level_percent": {"In 5p": 49, "Sb 5p": 24, "In 5s": 21, "Sb 5s": 3, "the rest": 3}, "states_at_the_fermi_level_per_eV_per_atom_of_its_element": {"In 5s": 0.11, "In 5p": 0.25, "Sb 5s": 0.049, "Sb 5p": 0.38}}, "structure": {"cell": {"a": 3.371, "b": 4.001, "c": 7.891}, "sites": [["In", "1a", 0, 0, 0], ["In", "2t", 0.5, 0.5, 0.2561], ["Sb", "1c", 0, 0, 0.5]], "relaxed_in": "r²SCAN+rVV10", "starting_structure": "a calculated one from the Alexandria database"}, "ground_state": {"method": "r²SCAN+rVV10", "program": "our DFT code", "energy_above_hull_meV_per_atom": 145, "magnetic_order": "none"}, "notes_on_the_results": {"notes": ["Part of In 5p lies far down, among the s bands, which pull its lower mark down to −9.2 eV, so that isn't given as a value.", "Within 1.5 eV of the Fermi level the density of states, per eV and atom and averaged over about 0.1 eV, is highest (0.55) at +0.90 eV. Within 1.5 eV of the Fermi level it is lowest (0.38) at the Fermi level.", "The remaining notes are on the crystal's structure and ground state.", "The crystal's relaxation moved far from the starting structure."]}, "run_times": {"this_property": ["Our DFT code, r²SCAN+rVV10 single point with density of states (4 atoms, 495 k-points, 2,736-point k-mesh for the density of states): 29 s on 16 vCPUs (Intel Xeon)."]}}